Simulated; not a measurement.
{"formula": "Sr4Cu3In", "space_group": "Pmm2", "property": "orbital make-up of the electronic states", "method": {"name": "r²SCAN, with Löwdin's projections of the states", "program": "our DFT code", "known_error": "In our tests on 61 crystals, our DFT code and VASP agreed within 0.05 eV on a centre and 1 point on a share nine times in ten, but another choice of orbitals often changes a share by 10 to 60% of itself, and typically moves a centre by 0.1 eV, or by 0.3 for an early metal's d and 0.7 for a metal's p."}, "notes": ["Our DFT code projects the states on free atoms' orbitals, made orthogonal by Löwdin's method, and our own script averages over energy, so counts and shares are approximate.", "A shell's centre is the mean energy of the middle 80% of its filled states, over all its element's atoms, and its marks are the means around their 10% and 90% points. Its count includes its share of the bonds, so a formally empty shell has one too.", "Energies are from the Fermi level, and states are counted down to −12 eV, or −17 for In 5s and In 5p. A shell may have gaps between its marks, so its centre is a mean and needn't be a level. Weight in a distant band can pull a mark far out, and the centre too.", "Densities of states are of both spins, and are converged to about 5%, except beside narrow peaks and in dips. Those at the Fermi level are averaged over about 0.1 eV, so beside a steep edge they take in its tail.", "The rest of the states lies in shells that aren't named, such as most elements' outer s, or in no orbital, as between the atoms. Most metals' empty p shells aren't projected on, so their neighbours' counts and shares take in part of that weight.", "The empty d shell of Sr is projected on for the shares, and not for the counts.", "The d shell of Sr is wide enough to take in part of the neighbours' states, so its weight at the Fermi level can be too high.", "These states are calculated without spin–orbit coupling, which would split In 5p."], "values": {"filled_shells": {"Cu 3d": {"electrons_per_atom": 9.9, "centre_eV": -2.87, "lower_mark_eV": -3.3, "upper_mark_eV": -2.4}, "In 5s": {"electrons_per_atom": 1.7, "centre_eV": -5.44, "lower_mark_eV": -6.6, "upper_mark_eV": -1.9}, "In 5p": {"electrons_per_atom": 3.1, "centre_eV": -1.57, "lower_mark_eV": -3.4, "upper_mark_eV": -0.3}}, "states_at_the_fermi_level_per_eV_per_atom": 0.71, "mean_states_per_eV_per_atom_in_ranges_from_the_fermi_level": {"−1.5 to 0 eV": 0.47, "−0.3 to 0 eV": 0.54, "0 to 0.3 eV": 0.74, "0 to 1.5 eV": 0.91}, "shares_at_the_fermi_level_percent": {"Sr 4d": 49, "In 5p": 18, "Cu 3d": 3, "the rest": 29}, "states_at_the_fermi_level_per_eV_per_atom_of_its_element": {"Sr 4d": 0.7, "Cu 3d": 0.065, "In 5s": 0.027, "In 5p": 1.04}}, "structure": {"cell": {"a": 4.556, "b": 4.529, "c": 11.784}, "sites": [["Sr", "1a", 0, 0, 0], ["Sr", "1b", 0, 0.5, 0.3011], ["Sr", "1c", 0.5, 0, 0.5108], ["Sr", "1d", 0.5, 0.5, 0.7792], ["Cu", "1a", 0, 0, 0.6914], ["Cu", "1b", 0, 0.5, 0.5983], ["Cu", "1c", 0.5, 0, 0.2115], ["In", "1d", 0.5, 0.5, 0.0894]], "relaxed_in": "r²SCAN", "starting_structure": "a calculated one from the Alexandria database"}, "ground_state": {"method": "r²SCAN", "program": "our DFT code", "energy_above_hull_meV_per_atom": 82, "magnetic_order": "none"}, "notes_on_the_results": {"notes": ["Within 1.5 eV of the Fermi level the density of states, per eV and atom and averaged over about 0.1 eV, is highest (1.20) at +1.30 eV. Within 1.5 eV of the Fermi level it is lowest (0.29) at −1.45 eV."]}, "run_times": {"this_property": ["Our DFT code, r²SCAN single point with density of states, 4 runs (8 atoms, 1,350-point k-mesh for the density of states, spin-polarised): from 2.7 min (192 k-points) to 3.9 min (720 k-points) on 16 vCPUs (AMD EPYC), summing to 14 min.", "Of these, the runs added for the analysis of the shells (methods run: r²SCAN) used 1.8 vCPU-hours.", "Of these, the runs added for the analysis of the Fermi level (methods run: r²SCAN) used 1.9 vCPU-hours.", "A calculation may also rest on runs that weren't added for it."]}}